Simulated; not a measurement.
{"material": "amorphous SiO₂/largely crystalline HfO₂ with an oxide layer of 50% Ga and 50% Ta", "family": "dipole layers between amorphous silica and largely crystalline hafnia", "design": {"dopant": "Ta", "codopant": "Ga", "share": 50}, "added_cations_1e14_per_cm2": {"Ga": 3.63, "Ta": 3.63}, "method": "Learned potentials made this structure. NEP89 quenched the two films, and PET-MAD relaxed them, and then, with every mass set to 25 u, melted the middle of the stack at 5000 K, held it at 3200 K for 4.5 ps, cooled it to 1400 K in 9 ps and then to 100 K, and relaxed it. r²SCAN at 500 eV (PAW, Γ point, dipole correction) then relaxed it for up to 12 steps, towards 0.12 eV/Å. Atoms tagged 0 stayed where the potentials put them, and those tagged 2 moved as one body. The undoped stacks' and crystalline oxides' values were calculated beforehand in the DFT code, with the same PAW files. A threshold shift is the vacuum step of a blank, which is the same stack with a layer of HfO₂, less this stack's.", "check_against_measurements": "This method missed its check: for six elements, differences between mean shifts were 0.32 V off, where 0.25 was allowed and predicting no change gives 0.44. That supports a large change's direction, and not its size. The other quantities are unchecked. No measured shift was compared for Ga.", "limits": "There is no silicon channel, gate metal or fixed charge, and the layer was put at the interface by hand. The potentials have no explicit long-range electrostatics. PET-MAD's energies favour large dipoles more than r²SCAN's do, so it probably exaggerates differences between layers. The slab's free faces can set its gap. The melt's height is fixed by an assumed volume for each oxide, which the added thickness mostly repeats.", "note": "This is one small glass. Its step scatters from glass to glass by 0.6 to 1.2 V, depending on the layer, so only the mean of many is a prediction. A state's shares are as the DFT code divides it among the atoms, and another division would give other shares.", "zero_of_the_shifts": "The blank only adds HfO₂ to HfO₂, which should shift nothing, yet its vacuum step lies 0.26 ± 0.05 V from that of the stack with no layer, for an unknown cause. So the zero of these shifts is unsure by about that much, and those from the blank were mostly more negative than the measured ones.", "threshold_shift_of_all_cells_V": {"mean": 0.022, "standard_error": 0.058, "cells": 127, "mean_from_the_stack_with_no_layer": 0.29}, "r2SCAN": {"vacuum_step_hafnia_less_silica_eV": -1.845, "slab_gap_eV": 3.67, "highest_filled_state_shares": {"O": 0.94, "Si": 0.0, "Hf": 0.06, "Ga": 0.0, "Ta": 0.01}, "lowest_empty_state_shares": {"O": 0.37, "Si": 0.0, "Hf": 0.06, "Ga": 0.08, "Ta": 0.49}, "threshold_shift_V": 0.201, "largest_force_left_eV_per_angstrom": 0.115, "dopants": {"Ga": {"effective_coordination_number": 4.11, "oxygen_bond_angstrom": 1.864, "share_of_its_oxygens_on_Si": 0.07, "share_of_its_oxygens_on_Hf": 0.64}, "Ta": {"effective_coordination_number": 4.98, "oxygen_bond_angstrom": 1.936, "share_of_its_oxygens_on_Si": 0.11, "share_of_its_oxygens_on_Hf": 0.63}}, "Si_O_Si_bridges": 46, "oxygens_on_one_Si": 4, "O_O_bonds": 0}, "structure_from_the_learned_potentials": {"cell_angstrom": [10.5, 10.5, 29.0], "elements": "O Si Si O O Si Si O O Si O O Si O O O O O Si O O O O O O O O O Si O O Si O O O Si Si O O O Si O O O Si O O Si O O Si Si Si O Si O O O O Si O O Si Si Si O Si Si O O O O O O Hf O Hf Hf O O O O Hf Hf O Hf O O O O O O Hf Hf O O Hf Hf O O Hf O O Hf Hf O O O O Hf Hf O O Hf O O Hf O O O O O Hf O O Hf O Hf O Hf O O O O Hf O O O Hf O O O O Hf O O Ga Ta O Ga O O O O Ga O Ta O Ta O O O O O O O Ta Ga", "tags": "011101000001011010001111010101010000000011110111101000111001010111011001112211222121221112221211221122122221111211211122121212111222221211221121111111111111111111111111", "positions_angstrom": [[0.079, 10.281, 7.552], [8.52, 3.378, 11.252], [7.111, 5.708, 10.529], [1.022, 3.533, 9.697], [1.404, 2.57, 7.348], [6.87, 3.183, 9.002], [5.028, 10.358, 6.916], [2.867, 2.865, 5.238], [10.083, 4.404, 7.571], [9.795, 4.608, 5.96], [2.537, 8.238, 8.32], [8.32, 2.887, 9.702], [1.362, 2.436, 5.726], [9.015, 8.886, 11.427], [4.236, 0.274, 10.688], [9.0, 10.304, 5.393], [7.6, 7.12, 9.955], [5.268, 10.115, 8.495], [1.043, 3.939, 8.148], [8.203, 4.44, 5.609], [8.594, 9.145, 8.878], [5.768, 6.063, 11.399], [1.714, 2.071, 11.952], [0.781, 9.019, 10.07], [4.459, 1.349, 6.612], [0.193, 0.091, 12.383], [0.972, 0.906, 5.336], [4.596, 8.114, 10.104], [0.024, 10.211, 5.914], [1.82, 4.653, 11.841], [4.045, 9.175, 6.383], [4.624, 1.861, 10.824], [6.815, 3.069, 7.392], [0.403, 8.743, 5.393], [2.076, 5.134, 7.753], [9.358, 0.05, 8.604], [3.682, 5.298, 7.975], [0.218, 3.483, 5.199], [10.279, 6.094, 5.51], [7.656, 1.917, 5.273], [4.4, 6.629, 10.712], [0.719, 6.957, 12.636], [8.403, 5.024, 11.253], [3.47, 2.922, 10.414], [0.621, 7.326, 6.133], [3.939, 5.583, 9.549], [9.88, 5.545, 15.032], [5.135, 9.622, 10.007], [6.626, 9.549, 10.658], [2.228, 7.192, 5.922], [10.269, 9.847, 11.027], [4.264, 2.882, 6.084], [7.805, 0.562, 6.138], [8.265, 0.832, 7.683], [0.327, 1.705, 12.681], [5.798, 2.209, 9.742], [6.6, 4.756, 9.323], [6.435, 10.212, 6.134], [4.238, 3.925, 7.341], [1.693, 6.247, 11.594], [4.31, 6.599, 7.221], [1.204, 6.54, 10.055], [3.308, 7.849, 6.931], [2.006, 3.31, 10.972], [1.133, 7.803, 9.027], [9.814, 0.594, 10.038], [7.058, 3.302, 5.821], [7.908, 8.652, 10.252], [3.219, 6.783, 11.795], [5.545, 3.432, 5.204], [0.199, 7.421, 7.718], [9.798, 2.751, 11.982], [9.777, 7.2, 20.168], [1.65, 0.256, 19.872], [4.2, 3.737, 22.275], [0.318, 3.739, 23.749], [5.919, 8.952, 19.63], [3.228, 7.299, 18.658], [5.615, 5.492, 21.792], [3.086, 5.486, 21.987], [2.76, 0.235, 23.797], [7.15, 9.091, 14.814], [6.863, 1.986, 23.375], [0.432, 5.52, 19.697], [8.337, 5.487, 21.987], [6.864, 8.985, 23.375], [4.572, 5.663, 18.276], [8.009, 6.884, 16.32], [1.71, 3.811, 19.817], [8.009, 7.235, 23.799], [5.569, 3.74, 23.747], [5.613, 1.989, 21.79], [3.211, 3.739, 18.314], [1.615, 8.984, 23.377], [7.032, 0.205, 19.859], [9.678, 0.272, 20.142], [1.614, 5.485, 23.378], [4.201, 7.237, 22.276], [1.206, 7.244, 15.837], [4.383, 3.686, 20.013], [1.614, 1.986, 23.375], [0.318, 0.239, 23.748], [8.004, 0.859, 13.49], [9.452, 3.736, 22.275], [9.45, 7.238, 22.275], [0.318, 7.241, 23.751], [0.364, 1.99, 21.792], [7.079, 9.345, 17.741], [6.855, 7.177, 19.4], [5.991, 5.434, 19.771], [5.942, 1.983, 19.661], [3.087, 8.986, 21.987], [1.925, 8.867, 18.109], [5.937, 2.508, 16.442], [8.01, 0.235, 23.798], [1.668, 0.32, 16.447], [0.508, 9.23, 16.466], [10.072, 1.8, 18.191], [2.759, 7.233, 23.8], [3.086, 1.988, 21.986], [6.936, 3.728, 19.789], [8.336, 8.987, 21.987], [0.502, 8.895, 19.753], [2.76, 3.736, 23.801], [1.754, 7.201, 20.008], [9.45, 0.237, 22.274], [2.082, 2.039, 18.289], [8.534, 0.315, 18.363], [7.179, 1.789, 17.865], [4.199, 0.237, 22.274], [5.568, 0.241, 23.748], [0.365, 5.491, 21.793], [8.336, 1.988, 21.985], [5.568, 7.24, 23.751], [0.443, 2.049, 16.213], [0.365, 8.99, 21.791], [5.666, 1.119, 15.127], [9.405, 0.259, 16.218], [6.865, 5.485, 23.377], [5.615, 8.99, 21.792], [4.448, 7.326, 20.22], [6.86, 4.624, 17.06], [8.01, 3.735, 23.8], [3.113, 0.22, 18.466], [10.002, 8.806, 14.666], [1.495, 3.757, 16.358], [1.009, 5.503, 16.478], [6.491, 1.99, 13.539], [7.222, 2.976, 12.077], [5.249, 5.409, 16.528], [2.07, 5.636, 18.063], [4.938, 1.955, 12.414], [4.315, 3.858, 16.428], [9.18, 3.196, 16.156], [8.68, 10.132, 14.592], [4.442, 8.98, 18.182], [6.733, 8.163, 16.302], [6.678, 3.429, 14.744], [0.619, 2.124, 19.739], [9.846, 9.118, 18.098], [9.949, 5.389, 17.786], [4.408, 0.265, 20.09], [5.178, 7.107, 15.953], [9.851, 3.654, 20.172], [4.569, 1.877, 18.034], [0.355, 1.842, 14.267], [8.692, 4.924, 16.446], [0.073, 7.098, 14.266]]}, "structure_after_r2SCAN": {"cell_angstrom": [10.5, 10.5, 29.0], "elements": "O Si Si O O Si Si O O Si O O Si O O O O O Si O O O O O O O O O Si O O Si O O O Si Si O O O Si O O O Si O O Si O O Si Si Si O Si O O O O Si O O Si Si Si O Si Si O O O O O O Hf O Hf Hf O O O O Hf Hf O Hf O O O O O O Hf Hf O O Hf Hf O O Hf O O Hf Hf O O O O Hf Hf O O Hf O O Hf O O O O O Hf O O Hf O Hf O Hf O O O O Hf O O O Hf O O O O Hf O O Ga Ta O Ga O O O O Ga O Ta O Ta O O O O O O O Ta Ga", "tags": "011101000001011010001111010101010000000011110111101000111001010111011001112211222121221112221211221122122221111211211122121212111222221211221121111111111111111111111111", "positions_angstrom": [[0.079, 10.281, 7.552], [8.522, 3.414, 11.289], [7.103, 5.723, 10.532], [0.984, 3.522, 9.698], [1.404, 2.57, 7.348], [6.872, 3.196, 8.999], [5.028, 10.358, 6.916], [2.867, 2.865, 5.238], [10.083, 4.404, 7.571], [9.795, 4.608, 5.96], [2.537, 8.238, 8.32], [8.286, 2.881, 9.762], [1.362, 2.436, 5.726], [9.001, 8.896, 11.427], [4.234, 0.272, 10.682], [9.0, 10.304, 5.393], [7.566, 7.142, 9.966], [5.268, 10.115, 8.495], [1.043, 3.939, 8.148], [8.203, 4.44, 5.609], [8.593, 9.146, 8.882], [5.754, 6.05, 11.41], [1.697, 2.079, 11.989], [0.782, 9.003, 10.079], [4.459, 1.349, 6.612], [0.191, 0.073, 12.381], [0.972, 0.906, 5.336], [4.605, 8.112, 10.116], [0.024, 10.211, 5.914], [1.869, 4.634, 11.816], [4.045, 9.175, 6.383], [4.601, 1.861, 10.764], [6.815, 3.069, 7.392], [0.403, 8.743, 5.393], [2.076, 5.134, 7.753], [9.358, 0.05, 8.604], [3.682, 5.298, 7.975], [0.218, 3.483, 5.199], [10.279, 6.094, 5.51], [7.656, 1.917, 5.273], [4.386, 6.63, 10.719], [0.646, 6.815, 12.657], [8.421, 5.062, 11.243], [3.419, 2.878, 10.354], [0.621, 7.326, 6.133], [3.941, 5.58, 9.553], [9.429, 5.204, 14.855], [5.136, 9.619, 10.004], [6.624, 9.575, 10.661], [2.228, 7.192, 5.922], [10.271, 9.841, 11.022], [4.264, 2.882, 6.084], [7.805, 0.562, 6.138], [8.265, 0.832, 7.683], [0.31, 1.679, 12.707], [5.788, 2.223, 9.718], [6.613, 4.77, 9.32], [6.435, 10.212, 6.134], [4.238, 3.925, 7.341], [1.674, 6.222, 11.592], [4.31, 6.599, 7.221], [1.204, 6.531, 10.051], [3.308, 7.849, 6.931], [1.98, 3.283, 10.958], [1.135, 7.796, 9.024], [9.819, 0.589, 10.037], [7.058, 3.302, 5.821], [7.897, 8.669, 10.251], [3.189, 6.799, 11.792], [5.545, 3.432, 5.204], [0.199, 7.421, 7.718], [9.78, 2.73, 11.998], [9.066, 6.856, 20.041], [0.946, -0.047, 19.78], [3.496, 3.38, 22.173], [-0.386, 3.383, 23.648], [5.249, 8.562, 19.528], [2.511, 6.973, 18.619], [4.911, 5.135, 21.69], [2.381, 5.13, 21.885], [2.055, -0.121, 23.696], [6.7, 8.896, 14.588], [6.159, 1.629, 23.274], [-0.296, 5.187, 19.561], [7.633, 5.13, 21.886], [6.16, 8.629, 23.274], [3.889, 5.383, 18.149], [7.505, 6.551, 16.022], [1.045, 3.485, 19.658], [7.305, 6.879, 23.697], [4.864, 3.383, 23.645], [4.908, 1.633, 21.688], [2.544, 3.445, 18.105], [0.91, 8.628, 23.275], [6.325, -0.169, 19.714], [8.935, -0.199, 20.052], [0.91, 5.129, 23.276], [3.497, 6.88, 22.175], [0.64, 6.935, 15.81], [3.697, 3.384, 19.894], [0.91, 1.629, 23.274], [-0.386, -0.117, 23.647], [7.772, 0.758, 13.394], [8.747, 3.38, 22.174], [8.746, 6.882, 22.174], [-0.387, 6.885, 23.65], [-0.341, 1.634, 21.69], [6.472, 8.951, 17.57], [6.197, 6.824, 19.369], [5.31, 5.06, 19.664], [5.246, 1.633, 19.576], [2.382, 8.629, 21.886], [1.238, 8.539, 18.084], [5.427, 2.358, 16.443], [7.305, -0.121, 23.696], [1.205, -0.068, 16.408], [-0.049, 8.899, 16.36], [9.448, 1.409, 18.142], [2.055, 6.877, 23.698], [2.382, 1.632, 21.884], [6.251, 3.355, 19.759], [7.632, 8.631, 21.885], [-0.229, 8.549, 19.65], [2.056, 3.379, 23.699], [1.046, 6.869, 19.969], [8.746, -0.119, 22.172], [1.442, 1.701, 18.156], [7.874, -0.052, 18.286], [6.589, 1.478, 17.8], [3.495, -0.119, 22.173], [4.863, -0.116, 23.646], [-0.339, 5.135, 21.691], [7.632, 1.631, 21.884], [4.863, 6.883, 23.649], [0.024, 1.708, 16.236], [-0.34, 8.633, 21.69], [5.425, 1.137, 14.963], [8.999, -0.018, 16.019], [6.16, 5.129, 23.275], [4.91, 8.633, 21.691], [3.776, 6.961, 20.136], [6.288, 4.416, 17.134], [7.306, 3.379, 23.698], [2.42, -0.136, 18.378], [9.545, 8.488, 14.489], [1.023, 3.475, 16.438], [0.324, 5.178, 16.41], [6.417, 2.032, 13.527], [7.246, 3.11, 12.202], [4.699, 5.212, 16.473], [1.364, 5.357, 18.02], [4.938, 2.024, 12.345], [3.801, 3.644, 16.266], [8.8, 2.865, 16.097], [8.273, 9.852, 14.398], [3.75, 8.647, 18.131], [6.271, 7.874, 16.033], [6.565, 3.455, 14.871], [-0.01, 1.828, 19.654], [9.194, 8.794, 17.927], [9.257, 5.047, 17.605], [3.706, -0.008, 19.994], [4.692, 6.866, 15.786], [9.179, 3.322, 20.071], [3.969, 1.633, 17.874], [0.25, 1.77, 14.291], [8.041, 4.517, 16.14], [-0.325, 6.78, 14.143]]}, "run_times": ["melt and quench of 2 cells with the learned potential PET-MAD, 64 runs (168 atoms): 1,980 to 5,431 s each on 4 vCPUs (AMD EPYC, Intel Xeon).", "r²SCAN relaxation, 128 runs (168 atoms): 87 to 1,129 s each on 16 vCPUs (AMD EPYC, Intel Xeon).", "HSE06 single point, 4 runs (168 atoms): 411 to 964 s each on 16 vCPUs (AMD EPYC, Intel Xeon)."]}